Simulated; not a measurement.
{"formula": "Mn2Pu3N6", "space_group": "I4/mmm", "property": "band gap", "method": {"name": "HSE06, without phonons or spin–orbit coupling", "program": "dft", "known_error": "In our tests HSE06 left no gap in two magnets that are measured to have one of about 1 eV or more."}, "notes": ["The calculation keeps the crystal's symmetry, so it could miss a gap that needs orbitals or charges to order, or atoms to pair.", "The remaining notes are on the crystal's structure and ground state.", "A partly filled 5f shell has several states in r²SCAN, and a calculation can end in one that is up to 0.1 eV per atom above the lowest, with another gap and another ranking of the magnetic orders. In our tests, r²SCAN's volumes for metals with moments on plutonium ran from 6% too small to 10% too large.", "The ground state's moments on plutonium are the spins alone, without the orbital moments that spin–orbit coupling brings. The real moments on plutonium, and their order, may be quite different, and in many such metals they vanish.", "DFT can miss strong correlation in the 5f bands of plutonium, so the real states at the Fermi level may be quite different.", "r²SCAN can give a metal moments that are too large, or that the real one lacks, and can choose the wrong order."], "caution": "Some of these results are doubtful; see the notes after them.", "values": {"band_gap_eV": 0.0}, "structure": {"cell": {"a": 3.763, "c": 18.786}, "sites": [["Mn", "4e", 0, 0, 0.3989], ["Pu", "2a", 0, 0, 0], ["Pu", "4e", 0, 0, 0.1787], ["N", "4e", 0, 0, 0.3001], ["N", "8g", 0, 0.5, 0.0839]], "relaxed_in": "r²SCAN", "starting_structure": "a calculated one from the Alexandria database"}, "ground_state": {"method": "r²SCAN", "program": "dft", "energy_above_hull_meV_per_atom": 0, "band_gap_eV": 0.0, "band_gap_with_spin_orbit_eV": 0.0, "magnetic_order": "ferrimagnetic"}, "notes_on_the_results": {"notes": ["Neither spin has a gap at the Fermi level in HSE06.", "HSE06's state is the lower of two that were found with the d or f orbitals filled differently, by 41 meV per atom."]}, "run_times": {"this_property": ["HSE06 single point with band energies, 4 runs (11 atoms, 147 k-points, bands at 7 k-points, spin-polarised): 6.1 to 9.0 min each on 16 vCPUs (Intel Xeon), summing to 29 min.", "PBEsol+U single point, 11 runs (11 atoms, 25 k-points, spin-polarised): 9 to 95 s each on 4 vCPUs (Intel Xeon), summing to 5.0 min.", "PBEsol+U search for the lowest filling of the orbitals (11 atoms, 25 k-points, spin-polarised, light settings): 92 s on 4 vCPUs (Intel Xeon).", "Together these used 8.1 vCPU-hours."]}}